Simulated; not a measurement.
{"material": "amorphous SiO₂/largely crystalline HfO₂ with an oxide layer of Sm", "family": "dipole layers between amorphous silica and largely crystalline hafnia", "design": {"dopant": "Sm", "codopant": null, "share": 50}, "added_cations_1e14_per_cm2": {"Sm": 7.26}, "method": "Learned potentials made this structure. NEP89 quenched the two films, and PET-MAD relaxed them, and then, with every mass set to 25 u, melted the middle of the stack at 5000 K, held it at 3200 K for 4.5 ps, cooled it to 1400 K in 9 ps and then to 100 K, and relaxed it. r²SCAN in our DFT code at 500 eV (PAW, Γ point, dipole correction) then relaxed it for up to 12 steps, towards 0.12 eV/Å. Atoms tagged 0 stayed where the potentials put them, and those tagged 2 moved as one body. The undoped stacks' and crystalline oxides' values were calculated beforehand in our DFT code, with the same PAW files. A threshold shift is the vacuum step of a blank, which is the same stack with a layer of HfO₂, less this stack's. The learned potential is poor for open 4f shells, so it melted Y in place of Sm, and only the DFT relaxation tells the two apart. There Sm is trivalent, with its 4f electrons held in the core, so their levels are left out of the gap.", "check_against_measurements": "This method missed its check: for six elements, differences between mean shifts were 0.32 V off, where 0.25 was allowed and predicting no change gives 0.44. That supports a large change's direction, and not its size. The other quantities are unchecked. No measured shift was compared for Sm.", "limits": "There is no silicon channel, gate metal or fixed charge, and the layer was put at the interface by hand. The potentials have no explicit long-range electrostatics. PET-MAD's energies favour large dipoles more than r²SCAN's do, so it probably exaggerates differences between layers. The slab's free faces can set its gap. The melt's height is fixed by an assumed volume for each oxide, which the added thickness mostly repeats.", "note": "This is one small glass. Its step scatters from glass to glass by 0.6 to 1.2 V, depending on the layer, so only the mean of many is a prediction. A state's shares are as our DFT code divides it among the atoms, and another division would give other shares.", "caution": "Some of these results are doubtful; see the notes after them.", "zero_of_the_shifts": "The blank only adds HfO₂ to HfO₂, which should shift nothing, yet its vacuum step lies 0.26 ± 0.05 V from that of the stack with no layer, for an unknown cause. So the zero of these shifts is unsure by about that much, and those from the blank were mostly more negative than the measured ones.", "threshold_shift_of_all_cells_V": {"mean": -0.612, "standard_error": 0.08, "cells": 127, "mean_from_the_stack_with_no_layer": -0.344}, "r2SCAN": {"vacuum_step_hafnia_less_silica_eV": -0.044, "slab_gap_eV": 3.959, "highest_filled_state_shares": {"O": 0.95, "Si": 0.0, "Hf": 0.05, "Sm": 0.0}, "lowest_empty_state_shares": {"O": 0.69, "Si": 0.19, "Hf": 0.04, "Sm": 0.08}, "threshold_shift_V": -1.955, "largest_force_left_eV_per_angstrom": 0.092, "dopants": {"Sm": {"effective_coordination_number": 5.44, "oxygen_bond_angstrom": 2.336, "share_of_its_oxygens_on_Si": 0.22, "share_of_its_oxygens_on_Hf": 0.86}}, "Si_O_Si_bridges": 44, "oxygens_on_one_Si": 8, "O_O_bonds": 0}, "HSE06_on_that_structure": {"vacuum_step_hafnia_less_silica_eV": -0.088, "slab_gap_eV": 4.976}, "structure_from_the_learned_potentials": {"cell_angstrom": [10.5, 10.5, 29.0], "elements": "O O O O Si O O Si O O O Si O O Si O O Si O O O O O O O O O O Si O Si O Si O O Si O Si O O O O Si O Si O O Si O O Si Si Si O O Si O O O O O Si Si O Si Si O Si Si Si O O O O O O O O O O O Hf Hf O Hf Hf O O O O O O O O O O O O O Hf O Hf O Hf O O O Hf O O O O Hf O O O O O Hf O Hf O Hf Hf Hf Hf Hf Hf Hf Hf O O O Hf Hf O O Hf O O O Hf O Hf Sm Sm O O O O Sm O O Sm O Sm O Sm O Sm O O Sm O", "tags": "10111101010011110011001101001001100010001001010101010111000000010100100111211111222121211122212122222212121112221111221211211111212212222222111211111111111111111111", "positions_angstrom": [[1.126, 2.094, 9.685], [8.316, 8.392, 5.466], [6.011, 4.127, 11.31], [6.604, 1.223, 15.859], [4.241, 4.053, 14.034], [9.667, 5.714, 17.886], [6.318, 6.711, 5.288], [5.792, 2.56, 11.798], [1.421, 1.264, 5.542], [5.544, 1.552, 10.474], [6.534, 1.057, 5.967], [5.37, 5.598, 5.979], [5.186, 9.219, 10.305], [4.4, 5.073, 9.551], [0.341, 1.058, 13.16], [1.331, 6.37, 12.451], [9.181, 1.003, 5.608], [1.27, 0.757, 8.839], [10.266, 1.983, 11.938], [1.428, 3.989, 11.215], [0.269, 9.429, 5.742], [5.67, 9.144, 5.774], [8.181, 7.225, 12.263], [3.472, 7.463, 9.217], [2.613, 5.385, 7.583], [6.705, 6.422, 10.201], [7.86, 4.992, 8.144], [8.038, 2.604, 7.324], [5.478, 5.505, 10.673], [3.978, 0.631, 5.742], [2.709, 4.539, 6.198], [9.257, 6.238, 10.024], [4.108, 8.025, 10.608], [3.137, 3.019, 6.496], [5.168, 0.045, 8.04], [8.206, 8.943, 8.367], [1.131, 9.984, 9.858], [0.126, 0.5, 6.125], [1.202, 4.577, 5.606], [2.591, 0.856, 7.912], [4.658, 2.858, 12.993], [9.595, 8.329, 7.788], [6.825, 8.054, 6.049], [4.645, 8.935, 18.002], [2.78, 1.459, 6.411], [3.358, 0.442, 10.376], [8.992, 4.563, 5.804], [8.085, 7.166, 10.652], [10.44, 6.802, 5.814], [7.036, 1.934, 12.569], [10.389, 5.257, 6.287], [2.187, 10.068, 11.104], [3.793, 6.082, 8.423], [1.518, 0.112, 12.467], [9.528, 3.673, 9.972], [0.273, 2.95, 10.727], [3.939, 5.173, 5.311], [8.042, 10.459, 7.801], [7.034, 8.044, 7.678], [0.086, 0.824, 7.738], [4.993, 6.322, 7.38], [9.786, 8.22, 6.172], [7.77, 4.099, 6.794], [8.145, 8.658, 9.962], [9.235, 4.966, 9.013], [4.859, 0.246, 9.704], [6.305, 4.276, 6.136], [5.329, 0.082, 6.417], [1.411, 4.773, 12.614], [7.97, 1.132, 6.689], [10.423, 5.112, 7.921], [2.884, 8.64, 11.511], [9.773, 2.474, 17.385], [1.526, 4.102, 16.59], [5.63, 7.078, 23.658], [3.146, 6.664, 16.328], [4.356, 3.591, 20.038], [4.491, 8.556, 14.243], [6.821, 9.8, 14.197], [9.856, 7.13, 20.114], [8.392, 1.826, 21.896], [1.672, 8.823, 23.284], [4.258, 0.074, 22.185], [6.932, 6.624, 18.852], [9.506, 3.576, 22.185], [0.008, 3.367, 15.42], [5.67, 5.321, 21.702], [4.316, 3.76, 15.627], [0.981, 1.819, 14.445], [2.131, 8.755, 19.145], [8.072, 7.072, 23.711], [2.82, 0.074, 23.709], [3.143, 5.324, 21.897], [10.082, 5.392, 15.505], [0.379, 7.076, 23.656], [9.678, 0.1, 20.029], [5.63, 3.574, 23.66], [0.422, 8.822, 21.7], [2.82, 3.574, 23.712], [1.672, 5.324, 23.284], [8.071, 0.073, 23.709], [6.924, 8.823, 23.286], [8.482, 7.468, 15.152], [1.672, 1.822, 23.285], [4.507, 6.965, 20.059], [0.42, 5.324, 21.698], [0.405, 8.003, 17.288], [3.407, 7.362, 18.476], [6.126, 7.491, 16.171], [3.143, 1.825, 21.896], [8.394, 8.823, 21.895], [8.392, 5.325, 21.894], [8.145, 6.876, 17.095], [8.496, 8.588, 18.205], [4.354, 1.6, 17.893], [1.839, 5.834, 18.653], [8.071, 3.575, 23.712], [5.67, 1.816, 21.703], [5.245, 5.695, 16.181], [0.42, 1.815, 21.7], [5.541, 1.728, 19.574], [4.247, 0.166, 20.076], [6.923, 1.822, 23.287], [0.113, 5.387, 19.579], [2.893, 0.113, 18.443], [5.822, 5.141, 19.611], [1.042, 6.198, 16.612], [7.739, 1.042, 14.186], [4.257, 3.575, 22.189], [10.487, 1.757, 19.147], [2.82, 7.073, 23.71], [5.671, 8.822, 21.702], [6.872, 0.45, 19.017], [9.508, 0.075, 22.183], [6.923, 5.324, 23.287], [3.143, 8.824, 21.895], [0.38, 3.576, 23.654], [4.258, 7.076, 22.186], [5.63, 0.075, 23.658], [0.379, 0.074, 23.656], [2.766, 4.586, 13.54], [10.36, 8.896, 19.118], [8.657, 2.71, 15.01], [9.508, 7.074, 22.183], [6.627, 7.773, 13.921], [0.854, 9.668, 15.906], [5.044, 5.546, 14.059], [6.737, 3.423, 19.011], [7.06, 4.991, 16.55], [4.647, 6.742, 11.527], [5.121, 9.874, 15.92], [1.1, 7.639, 14.834], [9.88, 3.559, 20.001], [3.028, 7.143, 13.849], [1.95, 1.958, 18.966], [9.907, 6.605, 13.724], [2.882, 10.193, 16.416], [3.2, 3.489, 17.887], [0.656, 0.031, 17.945], [6.445, 8.859, 19.443], [0.118, 4.303, 13.437], [9.666, 0.154, 13.849], [7.591, 2.819, 17.011], [4.535, 5.336, 18.034]]}, "structure_after_r2SCAN": {"cell_angstrom": [10.5, 10.5, 29.0], "elements": "O O O O Si O O Si O O O Si O O Si O O Si O O O O O O O O O O Si O Si O Si O O Si O Si O O O O Si O Si O O Si O O Si Si Si O O Si O O O O O Si Si O Si Si O Si Si Si O O O O O O O O O O O Hf Hf O Hf Hf O O O O O O O O O O O O O Hf O Hf O Hf O O O Hf O O O O Hf O O O O O Hf O Hf O Hf Hf Hf Hf Hf Hf Hf Hf O O O Hf Hf O O Hf O O O Hf O Hf Sm Sm O O O O Sm O O Sm O Sm O Sm O Sm O O Sm O", "tags": "10111101010011110011001101001001100010001001010101010111000000010100100111211111222121211122212122222212121112221111221211211111212212222222111211111111111111111111", "positions_angstrom": [[1.13, 2.115, 9.631], [8.316, 8.392, 5.466], [6.113, 4.199, 11.193], [6.571, 1.437, 15.576], [4.328, 4.117, 13.898], [9.68, 5.756, 17.742], [6.318, 6.711, 5.288], [5.882, 2.634, 11.666], [1.421, 1.264, 5.542], [5.575, 1.609, 10.371], [6.534, 1.057, 5.967], [5.37, 5.598, 5.979], [5.216, 9.258, 10.283], [4.383, 5.074, 9.546], [0.406, 1.119, 13.101], [1.417, 6.425, 12.27], [9.181, 1.003, 5.608], [1.27, 0.757, 8.839], [10.318, 2.022, 11.881], [1.465, 4.047, 11.062], [0.269, 9.429, 5.742], [5.67, 9.144, 5.774], [8.113, 7.216, 12.15], [3.501, 7.488, 9.18], [2.613, 5.385, 7.583], [6.684, 6.482, 10.032], [7.86, 4.992, 8.144], [8.038, 2.604, 7.324], [5.507, 5.557, 10.602], [3.978, 0.631, 5.742], [2.709, 4.539, 6.198], [9.253, 6.259, 9.986], [4.142, 8.06, 10.564], [3.137, 3.019, 6.496], [5.168, 0.045, 8.04], [8.206, 8.943, 8.367], [1.156, 9.992, 9.854], [0.126, 0.5, 6.125], [1.202, 4.577, 5.606], [2.591, 0.856, 7.912], [4.777, 2.91, 12.876], [9.595, 8.329, 7.788], [6.825, 8.054, 6.049], [4.56, 9.051, 17.819], [2.78, 1.459, 6.411], [3.387, 0.479, 10.362], [8.992, 4.563, 5.804], [8.052, 7.18, 10.562], [10.44, 6.802, 5.814], [7.184, 2.039, 12.343], [10.389, 5.257, 6.287], [2.23, 10.09, 11.084], [3.793, 6.082, 8.423], [1.569, 0.141, 12.438], [9.513, 3.677, 9.958], [0.301, 2.989, 10.672], [3.939, 5.173, 5.311], [8.042, 10.459, 7.801], [7.034, 8.044, 7.678], [0.086, 0.824, 7.738], [4.993, 6.322, 7.38], [9.786, 8.22, 6.172], [7.77, 4.099, 6.794], [8.157, 8.698, 9.952], [9.235, 4.966, 9.013], [4.88, 0.279, 9.687], [6.305, 4.276, 6.136], [5.329, 0.082, 6.417], [1.505, 4.837, 12.46], [7.97, 1.132, 6.689], [10.423, 5.112, 7.921], [2.918, 8.663, 11.461], [9.919, 2.526, 17.231], [1.558, 4.254, 16.361], [5.631, 7.164, 23.492], [3.155, 6.756, 16.182], [4.356, 3.681, 19.868], [4.503, 8.761, 14.068], [6.884, 9.958, 14.01], [9.852, 7.192, 19.953], [8.394, 1.913, 21.73], [1.674, 8.91, 23.118], [4.26, 0.161, 22.019], [6.964, 6.724, 18.709], [9.507, 3.663, 22.019], [0.046, 3.452, 15.29], [5.672, 5.408, 21.536], [4.361, 3.829, 15.486], [1.059, 1.896, 14.351], [2.12, 8.788, 18.982], [8.073, 7.159, 23.544], [2.821, 0.16, 23.543], [3.145, 5.411, 21.73], [10.03, 5.451, 15.369], [0.38, 7.163, 23.49], [9.647, 0.184, 19.889], [5.631, 3.66, 23.494], [0.423, 8.909, 21.533], [2.822, 3.66, 23.546], [1.673, 5.41, 23.118], [8.072, 0.16, 23.542], [6.926, 8.91, 23.119], [8.548, 7.643, 15.064], [1.674, 1.908, 23.118], [4.514, 7.072, 19.89], [0.422, 5.411, 21.532], [0.334, 8.055, 17.179], [3.41, 7.418, 18.296], [6.15, 7.561, 16.084], [3.144, 1.912, 21.73], [8.396, 8.91, 21.729], [8.393, 5.412, 21.728], [8.2, 6.99, 16.975], [8.51, 8.712, 18.081], [4.365, 1.631, 17.698], [1.85, 5.896, 18.491], [8.072, 3.662, 23.546], [5.672, 1.902, 21.536], [5.342, 5.748, 16.054], [0.421, 1.902, 21.534], [5.517, 1.856, 19.408], [4.328, 0.221, 19.902], [6.924, 1.909, 23.12], [0.127, 5.46, 19.424], [2.886, 0.149, 18.282], [5.842, 5.274, 19.474], [1.008, 6.294, 16.457], [7.795, 1.176, 14.006], [4.259, 3.662, 22.022], [10.544, 1.821, 19.053], [2.822, 7.16, 23.544], [5.672, 8.908, 21.536], [6.892, 0.716, 18.635], [9.51, 0.162, 22.017], [6.924, 5.41, 23.12], [3.144, 8.911, 21.729], [0.381, 3.662, 23.488], [4.259, 7.162, 22.019], [5.632, 0.162, 23.492], [0.38, 0.161, 23.49], [2.875, 4.612, 13.333], [10.377, 8.969, 19.029], [8.728, 2.775, 14.866], [9.51, 7.161, 22.017], [6.627, 7.882, 13.81], [0.706, 9.786, 15.749], [5.129, 5.598, 13.925], [6.74, 3.556, 18.946], [7.128, 5.064, 16.42], [4.705, 6.789, 11.466], [5.085, 10.14, 15.779], [1.079, 7.69, 14.727], [9.888, 3.633, 19.831], [3.076, 7.217, 13.784], [1.993, 2.0, 18.873], [9.917, 6.659, 13.539], [2.792, 10.331, 16.261], [3.2, 3.589, 17.711], [0.674, 0.091, 17.882], [6.424, 9.022, 19.265], [0.231, 4.362, 13.306], [9.731, 0.213, 13.777], [7.65, 2.818, 16.974], [4.578, 5.461, 17.88]]}, "notes_on_the_results": {"known_limit": "Where our DFT code holds a lanthanide's 4f shell in the core, it uses pslibrary's PAW files with an added f projector. That projector was set by agreement with VASP, so a repeat in VASP isn't wholly independent. "}, "run_times": ["melt and quench of 2 cells with the learned potential PET-MAD, 64 runs (164 atoms): 2,172 to 5,386 s each on 4 vCPUs (AMD EPYC, Intel Xeon).", "r²SCAN relaxation in our DFT code, 128 runs (164 atoms): 154 to 1,190 s each on 16 vCPUs (AMD EPYC, Intel Xeon).", "HSE06 single point in our DFT code, 4 runs (164 atoms): 457 to 624 s each on 16 vCPUs (AMD EPYC)."]}